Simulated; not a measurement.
{"formula": "Lu(CH3ON)2(HCO2)3", "space_group": "C2", "property": "Bader charges", "method": {"name": "r²SCAN, with Bader's analysis of the density", "program": "our DFT code", "known_error": "In our tests on over 100 crystals, our DFT code's and VASP's mean charges of an element differed by 0.01 e in the median, and by about 0.3 e at most, in perchlorates, where our DFT code's match a calculation with all the electrons."}, "notes": ["Sites are numbered by element in the order of the structure's list, and are given only where an element's atoms differ by 0.05 e or more.", "A Bader charge is not an oxidation state: in a salt it's usually smaller, and in an alloy it also counts how the atoms share the space.", "Our own script averages the atoms' charges, and gives any maximum of the density on a bond between two like atoms of a non-metal or metalloid to those atoms.", "The remaining notes are on the crystal's structure and ground state.", "Another structure of this formula may hold other molecules, as an isomer does, and then isn't a form of the same compound.", "The gap in r²SCAN is typically 20 to 30% too narrow, by our tests."], "caution": "The crystal's structure or ground state is in some doubt; see the notes after the results.", "structure": {"cell": {"a": 11.142, "b": 7.02, "c": 6.472, "beta": 108.87}, "sites": [["N", "4c", 0.151, 0, 0.9665], ["H", "2a", 0, 0.3938, 0], ["H", "4c", 0.0089, 0.0236, 0.6787], ["H", "4c", 0.1245, 0.8623, 0.9706], ["H", "4c", 0.1867, 0.8456, 0.3822], ["H", "4c", 0.2208, 0.0586, 0.094], ["Lu", "2b", 0, 0.4818, 0.5], ["C", "2a", 0, 0.5492, 0], ["C", "4c", 0.0873, 0.1008, 0.7954], ["C", "4c", 0.2378, 0.7782, 0.5399], ["O", "4c", 0.0037, 0.6335, 0.83], ["O", "4c", 0.111, 0.2695, 0.7627], ["O", "4c", 0.1478, 0.3156, 0.3708], ["O", "4c", 0.1743, 0.6672, 0.6187]], "relaxed_in": "r²SCAN", "starting_structure": "a measured one from the Crystallography Open Database"}, "values": {"mean_charges_e": {"N": -1.33, "H": 0.26, "Lu": 2.34, "C": 1.66, "O": -1.29}, "charges_of_unlike_sites_e": {"H1": 0.11, "H2": 0.07, "H3": 0.49, "H4": 0.06, "H5": 0.5, "C1": 1.69, "C2": 1.57, "C3": 1.73}, "mean_basin_volumes_Å3": {"N": 16.6, "H": 4.6, "Lu": 11.6, "C": 6.2, "O": 15.2}}, "ground_state": {"method": "r²SCAN", "program": "our DFT code", "energy_above_hull_meV_per_atom": 119, "magnetic_order": "none"}, "notes_on_the_results": {"notes": ["The remaining notes are on the crystal's structure and ground state.", "Another structure of this formula, a measured one (COD 4512642) in space group C222_1, lies 7 meV per atom below the crystal."]}, "run_times": {"this_property": ["Our DFT code, r²SCAN single point with Bader charges (25 atoms, 180 k-points): 19 s on 16 vCPUs (AMD EPYC)."]}}